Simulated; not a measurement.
{"formula": "Y2TaNbGe2", "space_group": "P-4m2", "property": "orbital make-up of the electronic states", "method": {"name": "r²SCAN, with Löwdin's projections of the states", "program": "our DFT code", "known_error": "In our tests on 61 crystals, our DFT code and VASP agreed within 0.05 eV on a centre and 1 point on a share nine times in ten, but another choice of orbitals often changes a share by 10 to 60% of itself, and typically moves a centre by 0.1 eV, or by 0.3 for an early metal's d and 0.7 for a metal's p."}, "notes": ["Our DFT code projects the states on free atoms' orbitals, made orthogonal by Löwdin's method, and our own script averages over energy, so counts and shares are approximate.", "A shell's centre is the mean energy of the middle 80% of its filled states, over all its element's atoms, and its marks are the means around their 10% and 90% points. Its count includes its share of the bonds, so a formally empty shell has one too.", "Energies are from the Fermi level, and states are counted down to −17 eV. A shell may have gaps between its marks, so its centre is a mean and needn't be a level. Weight in a distant band can pull a mark far out, and the centre too.", "Densities of states are of both spins, and are converged to about 5%, except beside narrow peaks and in dips. Those at the Fermi level are averaged over about 0.1 eV, so beside a steep edge they take in its tail.", "The rest of the states lies in shells that aren't named, such as most elements' outer s, or in no orbital, as between the atoms. Most metals' empty p shells aren't projected on, so their neighbours' counts and shares take in part of that weight.", "The d shell of Y is wide enough to take in part of the neighbours' states, so its weight in the filled states and at the Fermi level can be too high.", "These states are calculated without spin–orbit coupling, which would split Ta 5d.", "The remaining notes are on the crystal's structure and ground state.", "r²SCAN can give a metal moments that are too large, or that the real one lacks, and can choose the wrong order."], "values": {"filled_shells": {"Y 4d": {"electrons_per_atom": 2.1, "centre_eV": -1.91, "lower_mark_eV": -6.3, "upper_mark_eV": -0.4}, "Ta 5d": {"electrons_per_atom": 3.9, "centre_eV": -1.92, "lower_mark_eV": -4.8, "upper_mark_eV": -0.6}, "Nb 4d": {"electrons_per_atom": 4.3, "centre_eV": -1.93, "lower_mark_eV": -4.8, "upper_mark_eV": -0.6}, "Ge 4s": {"electrons_per_atom": 1.3, "centre_eV": -8.86, "lower_mark_eV": -9.5, "upper_mark_eV": -6.6}, "Ge 4p": {"electrons_per_atom": 3.1, "centre_eV": -2.64, "lower_mark_eV": -4.3, "upper_mark_eV": -1.0}}, "states_at_the_fermi_level_per_eV_per_atom": 0.3, "mean_states_per_eV_per_atom_in_ranges_from_the_fermi_level": {"−1.5 to 0 eV": 0.86, "−0.3 to 0 eV": 0.37, "0 to 0.3 eV": 0.32, "0 to 1.5 eV": 0.49}, "shares_at_the_fermi_level_percent": {"Y 4d": 39, "Ta 5d": 24, "Nb 4d": 23, "Ge 4p": 7, "Ge 4s": 1, "the rest": 6}, "states_at_the_fermi_level_per_eV_per_atom_of_its_element": {"Y 4d": 0.35, "Ta 5d": 0.44, "Nb 4d": 0.42, "Ge 4s": 0.005, "Ge 4p": 0.06}}, "structure": {"cell": {"a": 4.009, "c": 7.897}, "sites": [["Y", "2g", 0, 0.5, 0.3527], ["Ta", "1a", 0, 0, 0], ["Nb", "1b", 0.5, 0.5, 0], ["Ge", "2g", 0, 0.5, 0.7582]], "relaxed_in": "r²SCAN", "starting_structure": "a calculated one from the Open Quantum Materials Database"}, "ground_state": {"method": "r²SCAN", "program": "our DFT code", "energy_above_hull_meV_per_atom": 4, "magnetic_order": "ferromagnetic"}, "notes_on_the_results": {"notes": ["Within 1.5 eV of the Fermi level the density of states, per eV and atom and averaged over about 0.1 eV, is highest (1.45) at −1.30 eV. It stays above half of that from −1.58 to −0.53 eV, which reaches beyond those 1.5 eV. Within 1.5 eV of the Fermi level it is lowest (0.29) at +0.05 eV."]}, "run_times": {"this_property": ["Our DFT code, r²SCAN single point with density of states (6 atoms, 405 k-points, 2,304-point k-mesh for the density of states, spin-polarised): 33 s on 16 vCPUs (AMD EPYC)."]}}